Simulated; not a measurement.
{"material": "Fm-3m CoSi₂(110) on C2/m CuAl(10-1)", "family": "joints between two conductors", "design": {"substrate": "CuAl", "film": "CoSi2", "fit": 1}, "method": "One abrupt interface between two stoichiometric slabs in vacuum, at 0 K, with the film strained to the substrate. Indices are on the axes of each space group's standard setting. Each crystal was relaxed beforehand in r²SCAN+rVV10 in VASP. The learned potential PET-MAD ranked its faces and endings, and with D3 chose the arrangement, and but for magnetic metals and some other magnets set the film's thinning and inner displacements and each slab's far face, which DFT holds as they are. r²SCAN+rVV10 in our DFT code (PAW, 480 eV, dipole correction) relaxed up to 6 Å on each side of the interface, and the same atoms of each slab alone, for up to three pairs of endings. The values are those of the pair with the highest work of separation less the cost of its two cuts, which is the potential's less what the bare slabs gain in DFT.", "check_against_measurements": {"summary": "The works were compared with published values for 30 pairs. The 6 pairs of solid elements, whose values rest on estimated surface energies, were 0.27 J/m² off (root mean square), but the 24 of a metal on a carbide, nitride or boride, mostly measured as liquid drops and then raised by 28% (the median by which the solid metals' calculated surface energies exceed their liquids' measured surface tensions), were 1.3 J/m² too high on average, and their differences hardly beat predicting none (1.15 against 1.26 J/m²). The work functions of 41 faces, nearly all of elements, were 0.31 eV off, and 0.11 eV too low on average. Works between other compounds, and the distance, are unchecked. About a fifth of the library was added after this comparison: most of its magnets, ordered alloys and semimetals, every crystal of over 24 atoms, and those with Pr, Nd or a noble gas.", "properties": {"work of separation": {"bar": "missed, with an error in a change of 1.18 J/m², against a bar of 0.45 and 1.44 for predicting no change", "least_change_taken_as_resolved": "1.45 J/m²"}, "contact potential": {"bar": "missed, with an error in a change of 0.41 eV, against a bar of 0.30 and 0.82 for predicting no change", "least_change_taken_as_resolved": "0.45 eV"}}}, "warnings": ["Nothing tests how far the two crystals would react in time, or whether this interface could be grown. Other faces, endings or oxygen contents can give very different values."], "substrate": {"formula": "CuAl", "space_group": "C2/m", "lattice_lengths_A": [11.932, 4.062, 6.834], "face": "(10-1)", "cells_in_the_ending": 1, "outer_planes_before_relaxing": "CuAl, Al at 0.5 Å, Cu₃Al at 1.3 Å, Al at 2.1 Å", "on_the_relaxed_bare_face": "each element's outermost atom lies at a depth of 0.0 Å for Al and 0.3 Å for Cu", "bare_work_function_eV": 4.52}, "film": {"formula": "CoSi2", "space_group": "Fm-3m", "lattice_lengths_A": [5.308, 5.308, 5.308], "face": "(110)", "cells_in_the_ending": 1, "outer_planes_before_relaxing": "CoSi₂, CoSi₂ at 1.9 Å", "on_the_relaxed_bare_face": "each element's outermost atom lies at a depth of 0.0 Å for Co and 0.1 Å for Si", "note": "The lattice lengths are the unstrained crystal's, and the bare levels the strained film's.", "bare_work_function_eV": 5.03}, "fit": "6 cells of CoSi₂(110) on 3 of CuAl(10-1), with [001] along [111], in 119.4 Å² and 246 atoms; the film is strained by +2.8% and −2.8% in the plane and +0.2% along its normal", "values": {"work_of_separation_J_per_m2": 2.57, "shortest_distance_across_A": 2.22, "contact_potential_eV": 0.51}, "standard_errors": {"work_of_separation_J_per_m2": 0.05, "contact_potential_eV": 0.08, "shortest_distance_across_A": 0.02}, "definitions": {"work_of_separation_J_per_m2": "The energy to part the interface into two relaxed slabs, with the film still strained.", "shortest_distance_across_A": "The shortest distance between an atom of the substrate and one of the film.", "contact_potential_eV": "The film's work function less the substrate's, on the bare faces that join.", "standard_errors": "Rough allowances for tied endings, a field in a slab, charge in r²SCAN's bands or a semimetal's gap on the k-mesh. They aren't statistical, and leave out the method's own error."}, "search": ["the learned potential PET-MAD, with D3's dispersion, relaxed 30 placings of 3 pairs of endings, and has a work of separation of 2.75 J/m² for this one", "CuAl ends, before relaxing and in one cell of its face, in CuAl, Al at 0.5 Å, Cu₃Al at 1.3 Å, Al at 2.1 Å", "CoSi₂ ends, before relaxing and in one cell of its face, in CoSi₂, CoSi₂ at 1.9 Å"], "other_endings": ["in the same DFT with CuAl ending in Al, CuAl at 0.9 Å, Al at 1.3 Å, Cu₃Al at 2.1 Å, which ranks 0.04 J/m² behind: contact potential +0.67 eV and work of separation 2.56 J/m², with a bare work function of 4.36 eV for CuAl and Co–Al nearest across (its joined cell's furthest atom, of Al, moved 0.78 Å; less sure, for a rearranged bare slab)", "in the same DFT with CuAl ending in Cu, Al at 0.3 Å, Cu₃Al at 1.1 Å, Al at 1.9 Å, which ranks 0.14 J/m² behind: contact potential +0.65 eV and work of separation 2.47 J/m², with a bare work function of 4.38 eV for CuAl and Si–Cu nearest across (its joined cell's furthest atom, of Al, moved 0.75 Å)", "another pair of endings ties with the first, in this ranking or in the potential's alone, so its values could have come first"], "bonding": "shortest distance across 2.22 Å (Co–Al, the film's atom first); contacts within 1.17 times their covalent radii and 0.7 Å of both atoms' shortest: Co–Al 5.9 per nm² at 2.22–2.71 Å, Si–Cu 5.9 per nm² at 2.22–2.73 Å, Si–Al 6.7 per nm² at 2.45–2.71 Å, Co–Cu 6.7 per nm² at 2.48–2.96 Å", "structure": {"cell_A": [[4.062, 9.795, 0.0], [-12.187, 0.0, 0.0], [0.0, 0.0, 40.32]], "symbols": "Al Cu Al Cu Cu Al Cu Al Cu Al Al Cu Al Cu Cu Al Cu Al Cu Al Al Cu Al Cu Cu Al Cu Al Cu Al Al Cu Al Cu Cu Al Cu Al Cu Al Al Cu Al Cu Cu Al Cu Al Cu Al Al Cu Al Cu Cu Al Cu Al Cu Al Al Cu Al Cu Cu Al Cu Al Cu Al Al Cu Al Cu Cu Al Cu Al Cu Al Al Cu Al Cu Cu Al Cu Al Cu Al Al Cu Al Cu Cu Al Cu Al Cu Al Al Cu Al Cu Cu Al Cu Al Cu Al Al Cu Al Cu Cu Al Cu Al Cu Al Co Si Si Co Si Si Co Si Si Co Si Si Co Si Si Co Si Si Co Si Si Co Si Si Co Si Si Co Si Si Co Si Si Co Si Si Co Si Si Co Si Si Co Si Si Co Si Si Co Si Si Co Si Si Co Si Si Co Si Si Co Si Si Co Si Si Co Si Si Co Si Si Co Si Si Co Si Si Co Si Si Co Si Si Co Si Si Co Si Si Co Si Si Co Si Si Co Si Si Co Si Si Co Si Si Co Si Si Co Si Si Co Si Si Co Si Si Co Si Si Co Si Si Co Si Si", "substrate_atoms": 120, "positions_from_the_learned_potential_A": [[-4.06, 8.26, 7.44], [-4.06, 1.04, 7.7], [-4.06, 3.6, 8.2], [-6.09, 2.34, 8.57], [-6.09, 4.84, 8.78], [-2.03, 9.75, 8.46], [-6.09, 7.39, 8.78], [-8.12, 6.13, 9.38], [-8.13, 8.74, 9.86], [-8.12, 1.43, 10.09], [-6.09, 3.33, 10.78], [-6.09, 5.99, 10.99], [-6.09, 8.63, 11.28], [-8.13, 7.27, 11.96], [-4.06, 9.79, 12.13], [-8.12, 4.9, 12.03], [-8.12, 2.54, 12.27], [-6.09, 1.21, 12.88], [-6.09, 3.84, 13.19], [-6.09, 6.44, 13.4], [-8.12, 8.28, 14.16], [-4.06, 1.08, 14.38], [-4.06, 3.71, 14.69], [-6.09, 2.38, 15.31], [-6.09, 4.92, 15.47], [-6.1, 0.03, 15.44], [-6.09, 7.44, 15.62], [-8.11, 6.09, 16.32], [-8.13, 8.79, 16.53], [-8.12, 1.51, 16.85], [-6.09, 3.4, 17.48], [-6.07, 5.91, 17.8], [-6.08, 8.7, 17.94], [-8.17, 7.36, 18.63], [-8.14, 0.01, 19.13], [-8.11, 5.04, 19.3], [-8.11, 2.58, 19.01], [-6.02, 1.32, 19.61], [-6.01, 3.98, 19.75], [-6.09, 6.96, 19.95], [-0.0, 8.26, 7.44], [-0.0, 1.04, 7.7], [-0.0, 3.6, 8.2], [-2.03, 2.34, 8.57], [-2.03, 4.84, 8.78], [2.03, 9.75, 8.46], [-2.03, 7.39, 8.78], [-4.06, 6.13, 9.38], [-4.06, 8.74, 9.86], [-4.06, 1.43, 10.09], [-2.03, 3.33, 10.78], [-2.03, 5.99, 10.99], [-2.03, 8.63, 11.28], [-4.06, 7.27, 11.96], [-0.0, 9.79, 12.13], [-4.06, 4.9, 12.03], [-4.06, 2.54, 12.27], [-2.03, 1.21, 12.88], [-2.03, 3.84, 13.19], [-2.03, 6.44, 13.4], [-4.06, 8.28, 14.16], [-0.0, 1.08, 14.38], [-0.0, 3.71, 14.69], [-2.04, 2.38, 15.3], [-2.04, 4.92, 15.45], [-2.03, 0.03, 15.46], [-2.02, 7.45, 15.62], [-4.06, 6.1, 16.27], [-4.05, 8.8, 16.54], [-4.07, 1.53, 16.87], [-2.04, 3.43, 17.46], [-2.05, 6.0, 17.78], [-2.02, 8.81, 18.01], [-4.06, 7.37, 18.6], [0.0, 9.68, 19.26], [-3.92, 5.05, 19.19], [-4.02, 2.56, 19.04], [-1.95, 1.13, 19.61], [-2.0, 3.63, 19.82], [-2.03, 6.99, 20.03], [-8.13, 8.26, 7.44], [-8.13, 1.04, 7.7], [-8.12, 3.6, 8.2], [-10.16, 2.34, 8.57], [-10.16, 4.84, 8.78], [-6.09, 9.75, 8.46], [2.03, 7.39, 8.78], [0.0, 6.13, 9.38], [-0.0, 8.74, 9.86], [0.0, 1.43, 10.09], [-10.16, 3.33, 10.78], [2.03, 5.99, 10.99], [2.03, 8.63, 11.28], [-0.0, 7.27, 11.96], [4.06, 9.79, 12.13], [0.0, 4.9, 12.03], [-0.0, 2.54, 12.27], [-10.16, 1.21, 12.88], [-10.16, 3.84, 13.19], [2.03, 6.44, 13.4], [0.0, 8.28, 14.16], [-8.12, 1.08, 14.38], [-8.12, 3.71, 14.69], [-10.15, 2.38, 15.31], [-10.14, 4.91, 15.48], [-10.15, 0.02, 15.44], [2.03, 7.44, 15.65], [-0.0, 6.07, 16.22], [-0.0, 8.86, 16.51], [0.01, 1.54, 16.79], [-10.11, 3.4, 17.5], [2.04, 5.89, 17.79], [2.01, 8.72, 18.0], [-0.03, 7.33, 18.4], [-12.13, 0.0, 18.95], [-0.14, 5.04, 19.13], [0.02, 2.6, 18.91], [-10.16, 1.33, 19.49], [-10.23, 3.98, 19.86], [1.8, 6.82, 19.96], [-9.19, 0.69, 32.88], [-10.35, 2.66, 32.81], [-9.38, 5.25, 32.82], [-9.86, 3.96, 31.01], [-7.62, 4.36, 31.03], [-8.71, 1.93, 31.04], [-9.18, 0.69, 29.17], [-10.32, 2.71, 29.13], [-9.39, 5.21, 29.13], [-9.85, 3.96, 27.28], [-7.62, 4.35, 27.28], [-8.71, 1.94, 27.28], [-9.24, 0.64, 25.38], [-10.33, 2.68, 25.44], [-9.36, 5.19, 25.45], [-9.83, 3.88, 23.58], [-7.61, 4.33, 23.56], [-8.71, 1.85, 23.53], [-9.16, 0.64, 21.59], [-10.34, 2.65, 21.79], [-9.31, 5.18, 21.79], [-7.16, 5.59, 32.88], [-8.31, 7.56, 32.81], [-11.41, 0.35, 32.82], [-7.83, 8.86, 31.01], [-5.59, 9.26, 31.03], [-6.68, 6.83, 31.04], [-7.15, 5.59, 29.17], [-8.29, 7.61, 29.13], [-11.42, 0.31, 29.13], [-7.82, 8.86, 27.28], [-5.59, 9.25, 27.28], [-6.68, 6.83, 27.28], [-7.14, 5.61, 25.38], [-8.27, 7.62, 25.38], [-11.45, 0.25, 25.33], [-7.94, 8.75, 23.3], [-5.64, 9.21, 23.46], [-6.65, 6.78, 23.48], [-7.04, 5.47, 21.59], [-8.15, 7.53, 21.34], [-11.47, 0.26, 21.5], [-0.39, 2.33, 32.88], [-1.54, 4.3, 32.81], [-0.58, 6.88, 32.82], [-1.06, 5.59, 31.01], [1.18, 5.99, 31.03], [0.09, 3.56, 31.04], [-0.38, 2.33, 29.17], [-1.52, 4.35, 29.13], [-0.59, 6.84, 29.13], [-1.05, 5.59, 27.28], [1.18, 5.98, 27.28], [0.09, 3.57, 27.28], [-0.37, 2.29, 25.34], [-1.5, 4.34, 25.42], [-0.56, 6.85, 25.44], [-1.0, 5.61, 23.57], [1.23, 5.88, 23.66], [0.11, 3.54, 23.5], [-0.41, 2.36, 21.49], [-1.48, 4.5, 21.78], [-0.29, 6.92, 21.83], [1.65, 7.22, 32.88], [0.49, 9.19, 32.81], [-2.61, 1.99, 32.82], [-3.09, 0.69, 31.01], [-0.85, 1.09, 31.03], [2.12, 8.46, 31.04], [1.65, 7.22, 29.17], [0.51, 9.24, 29.13], [-2.62, 1.94, 29.13], [-3.08, 0.69, 27.28], [-0.85, 1.08, 27.28], [2.12, 8.47, 27.28], [1.68, 7.25, 25.43], [0.46, 9.28, 25.47], [-2.61, 1.99, 25.47], [-3.12, 0.83, 23.6], [-0.83, 1.13, 23.42], [2.07, 8.72, 23.77], [1.93, 7.35, 22.1], [0.66, 9.31, 21.66], [-2.64, 2.03, 21.81], [-3.77, 3.96, 32.88], [-4.93, 5.93, 32.81], [-3.96, 8.52, 32.82], [-4.44, 7.22, 31.01], [-2.2, 7.62, 31.03], [-3.29, 5.2, 31.04], [-3.76, 3.96, 29.17], [-4.91, 5.98, 29.13], [-3.97, 8.47, 29.13], [-4.44, 7.22, 27.28], [-2.2, 7.61, 27.28], [-3.29, 5.2, 27.28], [-3.75, 4.01, 25.4], [-4.9, 6.02, 25.4], [-3.98, 8.46, 25.4], [-4.39, 7.24, 23.5], [-2.15, 7.65, 23.5], [-3.24, 5.2, 23.54], [-3.78, 3.98, 21.52], [-4.82, 5.93, 21.78], [-3.95, 8.42, 21.53], [-1.74, 8.86, 32.88], [-6.96, 1.03, 32.81], [-6.0, 3.62, 32.82], [-6.47, 2.33, 31.01], [-4.24, 2.72, 31.03], [-5.33, 0.3, 31.04], [-1.73, 8.86, 29.17], [-6.94, 1.08, 29.13], [-6.0, 3.57, 29.13], [-6.47, 2.33, 27.28], [-4.23, 2.72, 27.28], [-5.32, 0.3, 27.28], [-1.74, 8.84, 25.4], [-6.98, 1.03, 25.47], [-5.99, 3.59, 25.45], [-6.48, 2.27, 23.64], [-4.25, 2.8, 23.57], [-5.29, 0.26, 23.54], [-1.61, 8.84, 21.54], [-6.97, 1.0, 21.85], [-5.97, 3.44, 21.89]], "relaxed_positions_A": [[-4.06, 8.26, 7.44], [-4.06, 1.04, 7.7], [-4.06, 3.6, 8.2], [-6.09, 2.34, 8.57], [-6.09, 4.84, 8.78], [-2.03, 9.75, 8.46], [-6.09, 7.39, 8.78], [-8.12, 6.13, 9.38], [-8.13, 8.74, 9.86], [-8.12, 1.43, 10.09], [-6.09, 3.33, 10.78], [-6.09, 5.99, 10.99], [-6.09, 8.63, 11.28], [-8.13, 7.27, 11.96], [-4.06, 9.79, 12.13], [-8.12, 4.9, 12.03], [-8.12, 2.54, 12.27], [-6.09, 1.21, 12.88], [-6.09, 3.84, 13.19], [-6.09, 6.44, 13.4], [-8.12, 8.28, 14.16], [-4.06, 1.08, 14.38], [-4.06, 3.71, 14.69], [-6.1, 2.39, 15.35], [-6.09, 4.92, 15.49], [-6.11, 0.03, 15.44], [-6.09, 7.43, 15.63], [-8.11, 6.11, 16.36], [-8.14, 8.76, 16.54], [-8.12, 1.53, 16.84], [-6.06, 3.4, 17.52], [-6.08, 5.9, 17.85], [-6.1, 8.69, 17.97], [-8.18, 7.39, 18.71], [-8.18, 0.07, 19.01], [-8.11, 5.05, 19.39], [-8.13, 2.59, 19.03], [-6.06, 1.31, 19.7], [-6.02, 3.94, 19.8], [-6.08, 6.96, 20.02], [-0.0, 8.26, 7.44], [-0.0, 1.04, 7.7], [-0.0, 3.6, 8.2], [-2.03, 2.34, 8.57], [-2.03, 4.84, 8.78], [2.03, 9.75, 8.46], [-2.03, 7.39, 8.78], [-4.06, 6.13, 9.38], [-4.06, 8.74, 9.86], [-4.06, 1.43, 10.09], [-2.03, 3.33, 10.78], [-2.03, 5.99, 10.99], [-2.03, 8.63, 11.28], [-4.06, 7.27, 11.96], [-0.0, 9.79, 12.13], [-4.06, 4.9, 12.03], [-4.06, 2.54, 12.27], [-2.03, 1.21, 12.88], [-2.03, 3.84, 13.19], [-2.03, 6.44, 13.4], [-4.06, 8.28, 14.16], [0.0, 1.08, 14.38], [0.0, 3.71, 14.69], [-2.04, 2.4, 15.34], [-2.05, 4.92, 15.48], [-2.03, 0.04, 15.49], [-2.03, 7.44, 15.64], [-4.07, 6.09, 16.32], [-4.07, 8.78, 16.56], [-4.06, 1.53, 16.88], [-2.06, 3.44, 17.53], [-2.06, 6.02, 17.83], [-2.03, 8.9, 17.98], [-4.05, 7.38, 18.65], [-0.03, 9.66, 19.38], [-3.88, 5.06, 19.33], [-4.03, 2.55, 19.08], [-1.94, 1.1, 19.69], [-1.98, 3.56, 19.9], [-1.98, 7.23, 20.04], [-8.13, 8.26, 7.44], [-8.13, 1.04, 7.7], [-8.12, 3.6, 8.2], [-10.16, 2.34, 8.57], [-10.16, 4.84, 8.78], [-6.09, 9.75, 8.46], [2.03, 7.39, 8.78], [0.0, 6.13, 9.38], [-0.0, 8.74, 9.86], [0.0, 1.43, 10.09], [-10.16, 3.33, 10.78], [2.03, 5.99, 10.99], [2.03, 8.63, 11.28], [-0.0, 7.27, 11.96], [4.06, 9.79, 12.13], [0.0, 4.9, 12.03], [-0.0, 2.54, 12.27], [-10.16, 1.21, 12.88], [-10.16, 3.84, 13.19], [2.03, 6.44, 13.4], [0.0, 8.28, 14.16], [-8.12, 1.08, 14.38], [-8.12, 3.71, 14.69], [-10.15, 2.39, 15.35], [-10.14, 4.92, 15.5], [-10.16, 0.02, 15.45], [2.02, 7.43, 15.67], [-0.01, 6.05, 16.26], [-0.0, 8.86, 16.51], [0.0, 1.56, 16.8], [-10.14, 3.4, 17.55], [2.05, 5.9, 17.83], [2.0, 8.76, 18.04], [-0.03, 7.34, 18.41], [-12.14, 0.05, 18.87], [-0.19, 5.08, 19.26], [0.01, 2.62, 18.93], [-10.2, 1.33, 19.59], [-10.25, 3.98, 19.92], [1.78, 6.84, 20.01], [-9.17, 0.68, 32.99], [-10.32, 2.66, 32.93], [-9.36, 5.24, 32.94], [-9.84, 3.95, 31.13], [-7.6, 4.35, 31.15], [-8.69, 1.92, 31.16], [-9.16, 0.69, 29.29], [-10.3, 2.71, 29.25], [-9.37, 5.2, 29.25], [-9.83, 3.95, 27.4], [-7.6, 4.34, 27.4], [-8.69, 1.93, 27.4], [-9.21, 0.64, 25.48], [-10.3, 2.69, 25.54], [-9.34, 5.18, 25.55], [-9.81, 3.9, 23.66], [-7.59, 4.35, 23.65], [-8.7, 1.86, 23.62], [-9.15, 0.63, 21.66], [-10.31, 2.67, 21.86], [-9.3, 5.19, 21.85], [-7.14, 5.58, 32.99], [-8.29, 7.55, 32.93], [-11.39, 0.35, 32.94], [-7.81, 8.85, 31.13], [-5.57, 9.25, 31.15], [-6.66, 6.82, 31.16], [-7.13, 5.58, 29.29], [-8.27, 7.6, 29.25], [-11.4, 0.3, 29.25], [-7.8, 8.85, 27.4], [-5.57, 9.24, 27.4], [-6.66, 6.82, 27.4], [-7.11, 5.6, 25.5], [-8.26, 7.6, 25.49], [-11.42, 0.23, 25.43], [-7.9, 8.74, 23.42], [-5.61, 9.21, 23.57], [-6.63, 6.77, 23.59], [-7.01, 5.5, 21.67], [-8.15, 7.52, 21.43], [-11.42, 0.26, 21.66], [-0.36, 2.32, 32.99], [-1.52, 4.29, 32.93], [-0.56, 6.88, 32.94], [-1.04, 5.58, 31.13], [1.2, 5.98, 31.15], [0.11, 3.55, 31.16], [-0.36, 2.32, 29.29], [-1.5, 4.34, 29.25], [-0.57, 6.83, 29.25], [-1.03, 5.58, 27.4], [1.21, 5.97, 27.4], [0.11, 3.56, 27.4], [-0.34, 2.28, 25.47], [-1.48, 4.34, 25.52], [-0.55, 6.82, 25.53], [-0.97, 5.58, 23.64], [1.26, 5.91, 23.76], [0.14, 3.5, 23.59], [-0.39, 2.29, 21.56], [-1.46, 4.42, 21.88], [-0.29, 6.9, 21.92], [1.67, 7.22, 32.99], [0.51, 9.19, 32.93], [-2.59, 1.98, 32.94], [-3.07, 0.69, 31.13], [-0.83, 1.08, 31.15], [2.14, 8.45, 31.16], [1.67, 7.22, 29.29], [0.53, 9.24, 29.25], [-2.6, 1.93, 29.25], [-3.06, 0.68, 27.4], [-0.83, 1.08, 27.4], [2.14, 8.46, 27.4], [1.69, 7.23, 25.56], [0.48, 9.27, 25.57], [-2.59, 1.97, 25.57], [-3.09, 0.8, 23.7], [-0.81, 1.12, 23.55], [2.09, 8.67, 23.87], [1.94, 7.35, 22.16], [0.66, 9.26, 21.79], [-2.62, 1.98, 21.91], [-3.75, 3.95, 32.99], [-4.91, 5.92, 32.93], [-3.94, 8.51, 32.94], [-4.42, 7.22, 31.13], [-2.18, 7.61, 31.15], [-3.27, 5.19, 31.16], [-3.74, 3.95, 29.29], [-4.89, 5.97, 29.25], [-3.95, 8.46, 29.25], [-4.42, 7.22, 27.4], [-2.18, 7.61, 27.4], [-3.27, 5.19, 27.4], [-3.73, 3.99, 25.51], [-4.88, 6.01, 25.49], [-3.96, 8.44, 25.5], [-4.37, 7.22, 23.59], [-2.14, 7.63, 23.64], [-3.22, 5.17, 23.63], [-3.74, 3.95, 21.61], [-4.8, 5.92, 21.86], [-3.91, 8.44, 21.66], [-1.72, 8.85, 32.99], [-6.94, 1.02, 32.93], [-5.98, 3.61, 32.94], [-6.45, 2.32, 31.13], [-4.21, 2.72, 31.15], [-5.3, 0.29, 31.16], [-1.71, 8.85, 29.29], [-6.92, 1.07, 29.25], [-5.98, 3.57, 29.25], [-6.45, 2.32, 27.4], [-4.21, 2.71, 27.4], [-5.3, 0.29, 27.4], [-1.72, 8.83, 25.54], [-6.96, 1.05, 25.56], [-5.97, 3.57, 25.55], [-6.47, 2.29, 23.72], [-4.23, 2.78, 23.67], [-5.28, 0.27, 23.69], [-1.6, 8.83, 21.75], [-6.93, 0.97, 21.97], [-5.95, 3.47, 21.98]], "largest_force_eV_per_A": 0.053}, "run_times": ["structure search with the learned potential PET-MAD and D3 (246 atoms): 818 s on 16 vCPUs (AMD EPYC).", "r²SCAN+rVV10 relaxation of a slab in our DFT code, 7 runs (120 to 246 atoms): 126 to 990 s each on 16 vCPUs (AMD EPYC, Intel Xeon).", "r²SCAN+rVV10 single point of a slab in our DFT code, 3 runs (246 atoms): 415 to 1,106 s each on 60 vCPUs (Intel Xeon).", "r²SCAN+rVV10 single point of a slab in our DFT code, 4 runs (120 to 126 atoms): 176 to 304 s each on 16 vCPUs (AMD EPYC, Intel Xeon)."]}